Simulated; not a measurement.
{"formula": "Pt3B", "space_group": "Imm2", "property": "surface energy and work function", "of": {"face": "(0 1 0)", "termination": "Pt, with PtB at 1.44 Å beneath it as cut"}, "method": {"name": "r²SCAN on a slab", "program": "dft", "known_error": "In our r²SCAN tests, work functions were 0.2 eV too low on average and up to 0.7 (37 faces of 16 crystals), and five elements' mean surface energies within 21% of measurement; compounds' are untested."}, "notes": ["The surface stress is rough: in our test on one face of a metal, it went from 0.8 to 1.9 N/m with the mesh and the thickness.", "The cut breaks 58.9 Pt–Pt (2.90 to 3.00 Å) bonds per nm², for the two new faces together.", "The slab is bare and stoichiometric. A learned potential (PET-OMat) chose its cut and starting positions, from which r²SCAN relaxed it. A reconstruction may have been missed, and no other thickness was tried.", "The values leave out spin–orbit coupling."], "structure": {"cell": {"a": 2.819, "b": 7.943, "c": 4.822}, "sites": [["Pt", "2a", 0, 0, 0], ["Pt", "4d", 0, 0.1813, 0.4976], ["B", "2b", 0, 0.5, 0.1576]], "relaxed_in": "r²SCAN", "starting_structure": "a calculated one from the Alexandria database", "slab": {"atoms": 16, "thickness_A": 15.9, "surface_cell": {"a": 2.82, "b": 4.82, "gamma": 90.0}}}, "values": {"surface_energy_J_per_m2": 1.63, "work_function_eV": 5.14, "tensile_surface_stress_averaged_over_directions_N_per_m": 2.3, "outer_atoms_move_out_from_slab_middle_A": {"Pt": -0.1}}, "ground_state": {"method": "r²SCAN", "program": "dft", "energy_above_hull_meV_per_atom": 60, "magnetic_order": "none"}, "notes_on_the_results": {"notes": ["Another cut of this face gives 1.61 J/m².", "The remaining notes are on the crystal's structure and ground state.", "The crystal lies 60 meV per atom above another structure of this formula, one built by analogy with a form of Be₃B, in space group P222_1."]}, "run_times": {"this_property": ["The learned potential PET-OMat, first guess at the structure, which DFT may not use (4 atoms): 5 s on 4 vCPUs (AMD EPYC).", "The learned potential PET-OMat, screening and relaxations of candidate slabs, 3 runs (at most 112 atoms): from 39 s (1 face) to 2.9 min (13 faces) on 16 vCPUs, summing to 4.3 min.", "r²SCAN relaxation in a fixed cell, 4 runs (cell with vacuum): from 30 s (28 atoms, 65 k-points, 5 steps) to 2.1 min (16 atoms, 104 k-points, 14 steps) on 16 vCPUs (Intel Xeon), summing to 4.2 min.", "r²SCAN single point, 5 runs: from 31 s (8 atoms, 2,040 k-points) to 68 s (32 atoms, 120 k-points, cell with vacuum) on 16 vCPUs (Intel Xeon), summing to 3.5 min.", "r²SCAN single point, 3 runs (4 atoms): from 1.7 min (3,780 k-points) to 2.2 min (3,840 k-points) on 4 vCPUs (Intel Xeon), summing to 5.8 min.", "Together these used 3.6 vCPU-hours.", "These runs were for 4 cuts of its faces together."]}}